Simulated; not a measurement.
{"formula": "AgCoPtO4", "space_group": "Imma", "property": "spin–orbit splittings at the band edges", "method": {"name": "r²SCAN with spin–orbit coupling", "program": "dft", "known_error": "In our tests on 11 semiconductors with no atom heavier than tellurium, r²SCAN's split-off energies were typically 5% under the measured ones (in Carrier and Wei, arXiv:cond-mat/0403409), while its gaps are usually too narrow, and its spin splittings have had only one test against measurement (Sakano et al., arXiv:1205.3005)."}, "notes": ["The bands, and so the gap, were made self-consistent with spin–orbit coupling, with no atom moved.", "The crystal has an inversion, which with time reversal keeps every level twofold, so no band's spins are split.", "Coordinates of k are in the reciprocal axes of the conventional cell.", "The remaining notes are on the crystal's structure and ground state.", "r²SCAN+U puts Cu's and Ag's filled d levels too high, so such a compound's gap is typically 0.8 to 1.5 eV too narrow, and can close."], "values": {"r²SCAN_gap_without_the_coupling_eV": 1.17, "r²SCAN_gap_with_the_coupling_eV": 1.2, "valence_top_at": "near k = (0, 0.54, 0.21)", "conduction_bottom_at": "near k = (0.45, 0.34, 0)", "valence_spin_splitting_meV": 0, "valence_spin_splitting_coefficient_α_eV_Å": 0, "conduction_spin_splitting_meV": 0, "conduction_spin_splitting_coefficient_α_eV_Å": 0}, "structure": {"cell": {"a": 5.795, "b": 6.385, "c": 8.645}, "sites": [["Ag", "4e", 0, 0.25, 0.6561], ["Co", "4c", 0.25, 0.25, 0.25], ["Pt", "4a", 0, 0, 0], ["O", "8h", 0, 0.0546, 0.2328], ["O", "8i", 0.2186, 0.25, 0.0265]], "relaxed_in": "r²SCAN+U (U = 2.3 eV on Co)", "starting_structure": "a calculated one from the Alexandria database"}, "ground_state": {"method": "r²SCAN+U", "program": "dft", "energy_above_hull_meV_per_atom": 57, "magnetic_order": "none"}, "notes_on_the_results": {"notes": ["Without the coupling, neither edge is a threefold level that lies clear of the other bands, so no split-off energy is given."]}, "run_times": {"this_property": ["r²SCAN single point, 2 runs (14 atoms): 8 s (4×4×4 k-mesh) and 13 s (288 k-points) on 4 vCPUs.", "r²SCAN single point with band energies, 3 runs (14 atoms, 4×4×4 k-mesh): from 9 s (bands at 20 k-points) to 18 s (bands at 94 k-points) on 4 vCPUs (Intel Xeon), summing to 38 s.", "r²SCAN+SOC single point with band energies (14 atoms, 4×4×4 k-mesh, with a search for the band edges over many further k-points): 10 s on 16 vCPUs (AMD EPYC).", "Together these used 6.6 vCPU-minutes."]}}